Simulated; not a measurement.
{"formula": "Sr3NiZn3", "space_group": "C2/m", "property": "electric field gradients and quadrupole couplings", "method": {"name": "r²SCAN", "program": "our DFT code", "known_error": "In our tests on 74 crystals, 83 quadrupole couplings of various elements lay typically 10% from the measured ones, and within 25% four times in five, though small ones can be far off."}, "notes": ["The gradients are for atoms at rest. Vzz is the tensor's principal value of largest size. A coupling is the size of eQVzz/h, for the isotope's tabulated quadrupole moment Q (Stone, IAEA, INDC(NDS)-0833, 2021). A site's number counts its element's sites in the structure's order.", "The gradient at Ni is less sure than the known error says. In our repeats of gradients over 0.3 × 10²¹ V/m² that passed our other checks, our DFT code's and VASP's sizes differed by over a quarter at 17 of 48 sites of Ni and 12 of 44 of Ir, against 4% of all others."], "caution": "Some of these results are doubtful; see the notes after them.", "values": {"sites": {"Sr1": {"Vzz_1e21_V_per_m2": 3.9, "asymmetry": 0.43, "isotope": "87Sr", "quadrupole_coupling_size_MHz": 28.8, "highest_NQR_line_MHz": 4.73}, "Sr2": {"Vzz_1e21_V_per_m2": 1.68, "asymmetry": 0.0, "isotope": "87Sr", "quadrupole_coupling_size_MHz": 12.4, "highest_NQR_line_MHz": 2.06}, "Sr3": {"Vzz_1e21_V_per_m2": 3.81, "asymmetry": 0.04, "isotope": "87Sr", "quadrupole_coupling_size_MHz": 28.1, "highest_NQR_line_MHz": 4.68}, "Ni": {"Vzz_1e21_V_per_m2": -1.2, "asymmetry": 0.35, "isotope": "61Ni", "quadrupole_coupling_size_MHz": 4.7, "highest_NQR_line_MHz": 2.4}, "Zn1": {"Vzz_1e21_V_per_m2": 3.91, "asymmetry": 0.52, "Vzz_axis": "at 82° to its shortest bond (to Ni)", "isotope": "67Zn", "quadrupole_coupling_size_MHz": 11.5, "highest_NQR_line_MHz": 3.3}, "Zn2": {"Vzz_1e21_V_per_m2": -5.48, "asymmetry": 0.61, "Vzz_axis": "at 33° to its shortest bond (to Zn)", "isotope": "67Zn", "quadrupole_coupling_size_MHz": 16.2, "highest_NQR_line_MHz": 4.56}, "Zn3": {"Vzz_1e21_V_per_m2": -6.5, "asymmetry": 0.74, "Vzz_axis": "at 19° to its shortest bond (to Ni)", "isotope": "67Zn", "quadrupole_coupling_size_MHz": 19.2, "highest_NQR_line_MHz": 5.29}}}, "structure": {"cell": {"a": 11.658, "b": 4.356, "c": 15.575, "beta": 108.66}, "sites": [["Sr", "4i", 0.0217, 0, 0.3909], ["Sr", "4i", 0.1071, 0, 0.9196], ["Sr", "4i", 0.2503, 0, 0.2426], ["Ni", "4i", 0.2748, 0, 0.6101], ["Zn", "4i", 0.3072, 0, 0.4613], ["Zn", "4i", 0.4058, 0, 0.9194], ["Zn", "4i", 0.4422, 0, 0.7569]], "relaxed_in": "r²SCAN", "starting_structure": "a calculated one from the Alexandria database"}, "ground_state": {"method": "r²SCAN", "program": "our DFT code", "energy_above_hull_meV_per_atom": 35, "magnetic_order": "none"}, "notes_on_the_results": {"notes": ["At Sr1, Sr2, Sr3 and Ni, a coarser mesh of k-points may change the gradient by up to a quarter, or by 0.04 × 10²¹ V/m² where it is small."]}, "run_times": {"this_property": ["Our DFT code, r²SCAN single point with electric field gradients, 2 runs (14 atoms): 28 s (288 k-points) and 43 s (540 k-points) on 16 vCPUs (AMD EPYC)."]}}